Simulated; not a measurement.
{"formula": "ZrH2Se", "space_group": "R3m", "property": "relaxed structure and formation energy", "method": {"name": "r²SCAN", "program": "dft", "known_error": "On compounds other than oxides and halides in our tests, it missed measured formation enthalpies by 0.06 eV per atom and volumes by 1.6% on average. Its competing phases and elements may have used any of our builds. Put on one zero, their energies agreed within 0.13 meV per atom in nine of ten, but about one magnetic run in fifty ended in another state."}, "notes": ["A learned potential took the relaxation's first steps, and DFT finished it. No distortion of lower symmetry was looked for, except any that an order of spins or orbitals brings, so the crystal may be unstable against one.", "The hull is built from a list of measured and predicted phases of these elements, in the same method. Most of those were relaxed by a learned potential and then loosely by DFT, which in a few left the potential's cell as it was.", "In our tests the cohesive energies of 22 transition metals missed by 0.4 eV per atom on average, and a compound carries its elements' errors in proportion.", "The formation energy leaves out zero-point energy, which matters with so much hydrogen.", "A label such as H1 counts that element's sites, in the structure's order.", "The formation energy is relative to ω-Zr (lower in r²SCAN than its usual form), H₂ molecules and trigonal Se.", "Our list of phases has no other structure of this formula, so none was compared."], "caution": "Some of these results are doubtful; see the notes after them.", "values": {"formation_energy_eV_per_atom": -0.922, "energy_above_hull_meV_per_atom": 0, "cohesive_energy_eV_per_atom": 4.14, "band_gap_eV": 0.61, "gap_is_direct": false, "least_direct_gap_eV": 0.8, "density_g_per_cm3": 5.78, "volume_Å3_per_atom": 12.36, "magnetic_order": "none", "dimensions_of_bonding": 3, "is_polar": true, "nearest_neighbours_Å": {"Zr–H": 2.05, "H–H": 2.08, "H–Se": 2.57}, "neighbours": {"Zr": "6 H (3 at 2.05 and 3 at 2.16 Å) and 4 Se (3 at 2.72 and 1 at 2.82 Å)", "H1": "3 Zr at 2.05 Å", "H2": "3 H at 2.08 Å and 3 Zr at 2.16 Å", "Se": "1 H at 2.57 Å and 4 Zr (3 at 2.72 and 1 at 2.82 Å)"}, "shortest_distances_of_other_pairs_Å": {"Zr–Zr": 3.51}, "lowest_mixture_of_other_formulas": [{"formula": "ZrHSe", "space_group": "Cm", "share_of_atoms": 0.75, "formation_energy_eV_per_atom": -1.146, "structure_is_from": "Alexandria"}, {"formula": "H2", "share_of_atoms": 0.25}], "energy_above_that_mixture_meV_per_atom": -62}, "structure": {"cell": {"a": 3.512, "c": 13.891}, "sites": [["Zr", "3a", 0, 0, 0], ["H", "3a", 0, 0, 0.313], ["H", "3a", 0, 0, 0.6122], ["Se", "3a", 0, 0, 0.7969]], "relaxed_in": "r²SCAN", "before_relaxation": {"source": "a calculated one from the Alexandria database", "space_group": "R3m", "cell": {"a": 3.513, "c": 13.929}, "sites": [["Zr", "3a", 0, 0, 0], ["H", "3a", 0, 0, 0.3117], ["H", "3a", 0, 0, 0.6112], ["Se", "3a", 0, 0, 0.7974]]}}, "notes_on_the_results": {"notes": ["With a gap as narrow as this crystal's, r²SCAN can put the wrong valley lowest, as it does in Ge.", "Through its 6 H and 4 Se, Zr shares faces with 6 Zr, and corners with 6 Zr.", "The relaxed crystal is itself among the listed phases, one from Alexandria.", "No moments survive from a start with parallel spins.", "The band gap is indirect, from the zone-boundary point k = (0, 0, 1.5) to a point near k = (0.12, 0.12, 1.5). The least direct gap lies at Γ. Here k is in the reciprocal axes of the conventional cell.", "At its size, the gap in r²SCAN is typically 20 to 40% too narrow, by our tests, and can be under half the real one."]}, "run_times": {"relaxation_and_ground_state": ["The learned potential PET-MAD, first guess at the structure, which DFT may not use (4 atoms): 15 s on 4 vCPUs (Intel Xeon).", "r²SCAN single point, 2 runs (4 atoms): 4 s (196 k-points, spin-polarised) and 5 s (864 k-points) on 4 vCPUs (AMD EPYC).", "r²SCAN relaxation (4 atoms, 320 k-points, 6 steps): 8 s on 4 vCPUs (AMD EPYC).", "r²SCAN single point with band energies, 3 runs (4 atoms, 500 k-points): from 3 s (bands at 11 k-points) to 6 s (bands at 265 k-points) on 4 vCPUs (AMD EPYC), summing to 13 s.", "Together these used 3.0 vCPU-minutes."]}}